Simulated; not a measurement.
{"film": "organosilicate glass (SiCOH) with CH₂ as a quarter of its bridges", "gas": "Kr", "method": "Plane-wave PAW DFT in VASP 6.6.1, at Γ, in fixed periodic cells with one neutral molecule or atom of the gas. The learned potential PET-MAD-S 1.6, with D3, proposed the sites and paths, and chose the optimiser's steps. Any structure here was then relaxed on r²SCAN+rVV10's own forces, with a cutoff of 400 eV and VASP's standard PAW datasets for most non-metals. Those settings also gave the vibrations, and leave multiple bonds such as N₂'s about 1% too long. Energies are single points at those structures, with more accurate datasets and a cutoff of 600 eV, in r²SCAN+rVV10, rev-vdW-DF2, PBE0-D3(BJ) and r²SCAN. The last lacks long-range dispersion, and any of them may prefer another site or path than the first's. Spin is assumed to be absent. Energies have no zero-point or thermal term, unless they say so.", "cells": "The film is modelled by 5 periodic cells, with no surface, which were chosen from 12 for a low energy and a wide gap. Each was built from chosen groups, with no dangling bond, by Wooten, Winer and Weaire's bond switching on our own rough springs, at a chosen 1.75 g/cm³, so its chemistry is assumed, and a deposited film has more defects. The learned potential PET-MAD-S 1.6 then relaxed each, with or without a brief anneal, and kept whichever of 50 or more local disturbances lowered it, and r²SCAN+rVV10 relaxed it to zero stress. This case tried 5 of them, with their atoms relaxed again in VASP.", "check_against_measurements": "This case has no verdict of its own. r²SCAN+rVV10's medians, with zero-point energy, were compared with measurements by marks that were set beforehand. For He, Ne, H₂, O₂, Ar and N₂ in plain, melt-quenched amorphous SiO₂ they're 0.07 eV from silica glass's heats of solution on average, and five bind too strongly. That passes the mark of 0.1 eV, but is 64% of their mean size, so it shows little more than that they're small. SiO₂ of ordinary density that was built by bond switching does the same.", "known_errors": "These are in r²SCAN+rVV10, with percentages of the values' mean size. A case's cells scatter by 0.12 eV (33%) on average, as a standard deviation, so a median of five is itself rough. In cells of 22 films, nearly all of light elements, eight k-points, relaxing at the final settings, or single points in a second code (our DFT code) each moved the value by at most 0.006 eV (under 2%) on average, as did eight copies of the cell with one molecule, in the learned potential. A harder search from another seed found a site more than 0.05 eV lower in 1 of 30 cells, by 0.38 eV (57% of that one).", "film_alone": {"atoms_in_a_cell": {"Si": 32, "C": 16, "O": 48, "H": 32}, "density_g_per_cm3": 1.84, "median_gap_at_Γ_eV": {"r²SCAN+rVV10": 5.43, "rev-vdW-DF2": 4.61, "PBE0-D3(BJ)": 7.08, "r²SCAN": 5.59}}, "definitions": "A cell's energy of solution is that of moving one molecule or atom from the vacuum to the lowest site found in that cell, and is negative where it binds. The gas has to stay whole, with no new covalent bond, though it may bind to a metal's ion, and H₂O, NH₃, HF and H₂ to any cation. The potential relaxed it from dozens of starts in each cell, and r²SCAN+rVV10 from the lowest few of those. A real film also has rare sites that cells so small lack, which could hold the first of a gas more tightly. The gas's vibrations are harmonic, with the film held. One whose force constant is negative or under 0.05 eV/Å² is listed as soft, and is raised to that wherever it's used. The film's strain energy is that of its atoms as they stand, with the gas taken away, minus the relaxed film's. Two of the film's atoms count as bonded up to 0.33 Å beyond their covalent radii's sum, but not a metal to a metal, Si or Ge, nor two cations that only share an edge. A bond is listed as broken or made only if their distance also changes by more than 0.5 Å.", "cells_with_a_value": 5, "median_energy_of_solution_eV": {"r²SCAN+rVV10": -0.29, "rev-vdW-DF2": -0.29, "PBE0-D3(BJ)": -0.31, "r²SCAN": -0.07}, "methods_with_dispersion_agree": {"on_the_sign": true, "spread_eV": 0.02, "as_a_percent_of_r²SCAN+rVV10's": 7}, "r²SCAN+rVV10's_median_with_the_gas's_zero-point_energy_eV": -0.29, "by_cell": {"cell 1": {"energy_above_the_free_gas_eV": {"r²SCAN+rVV10": -0.31, "rev-vdW-DF2": -0.29, "PBE0-D3(BJ)": -0.31, "r²SCAN": -0.07}, "r²SCAN+rVV10": {"zero-point_energy_above_the_free_gas's_eV": 0.01, "gas's_wavenumbers_per_cm": [30, 50, 60], "nearest_contacts_Å": "Kr···H 2.89, Kr···H 3.12, Kr···H 3.19, Kr···H 3.24, Kr···H 3.32, Kr···O 3.38", "gas's_Bader_charge": 0.01, "from_its_centre_to_the_untouched_film's_nearest_atom_Å": 2.76, "film's_largest_move_Å": "H 0.17", "film's_strain_energy_eV": 0.01, "film's_bonds_changed": "none", "film's_atoms_within_4_Å_of_that_centre": "H -2.24 0.87 1.61; H 2.60 0.50 -1.65; H -0.57 -0.94 -2.99; H 0.04 1.94 2.60; H -0.25 -0.95 3.17; O -1.23 -3.07 -0.71; H 3.00 -0.88 1.53; H -2.78 -1.70 1.29; O 2.59 1.94 1.38; O 1.63 3.07 -0.81; O -2.63 2.33 -1.11; O 0.17 -3.38 1.50; C 3.48 0.94 -1.15; Si 2.93 2.39 -0.14; C -2.96 1.70 1.64; H 3.86 0.17 -0.47; Si -1.31 -3.59 0.83; H 1.70 -3.41 -0.97; Si -0.49 -3.26 -2.15; C -0.91 -1.92 -3.35"}}, "cell 2": {"energy_above_the_free_gas_eV": {"r²SCAN+rVV10": -0.25, "rev-vdW-DF2": -0.23, "PBE0-D3(BJ)": -0.26, "r²SCAN": -0.01}, "r²SCAN+rVV10": {"zero-point_energy_above_the_free_gas's_eV": 0.01, "gas's_wavenumbers_per_cm": [30, 50, 70], "nearest_contacts_Å": "Kr···H 2.86, Kr···H 2.89, Kr···H 3.06, Kr···H 3.16, Kr···O 3.22, Kr···O 3.32", "gas's_Bader_charge": 0.01, "from_its_centre_to_the_untouched_film's_nearest_atom_Å": 2.74, "film's_largest_move_Å": "H 0.17", "film's_strain_energy_eV": 0.01, "film's_bonds_changed": "none", "film's_atoms_within_4_Å_of_that_centre": "H 1.17 1.71 1.97; H 0.61 -2.82 -0.18; H -1.85 -2.30 0.80; H -1.46 -1.54 2.34; O 1.85 1.82 -1.91; O -2.40 2.29 -0.26; H 1.75 -0.63 -2.92; O -3.17 0.03 -1.43; C -1.69 -2.51 1.87; O 3.09 -1.81 0.09; H -3.22 0.01 1.58; O 3.59 0.78 -0.08; C 0.95 -3.59 0.53; H -0.61 3.56 -1.50; C 1.91 2.23 2.60; Si 3.21 2.07 -1.01; Si -3.30 1.65 -1.45"}}, "cell 3": {"energy_above_the_free_gas_eV": {"r²SCAN+rVV10": -0.29, "rev-vdW-DF2": -0.31, "PBE0-D3(BJ)": -0.32, "r²SCAN": -0.1}, "r²SCAN+rVV10": {"zero-point_energy_above_the_free_gas's_eV": 0.0, "gas's_wavenumbers_per_cm": ["soft", 10, 30], "nearest_contacts_Å": "Kr···H 3.39, Kr···H 3.47, Kr···H 3.47, Kr···H 3.58, Kr···H 3.60, Kr···H 3.61", "gas's_Bader_charge": 0.0, "from_its_centre_to_the_untouched_film's_nearest_atom_Å": 3.37, "film's_largest_move_Å": "H 0.02", "film's_strain_energy_eV": 0.0, "film's_bonds_changed": "none", "film's_atoms_within_4_Å_of_that_centre": "H -1.85 -1.55 2.38; H -0.76 -0.57 3.34; H 1.31 0.17 -3.21; H 2.62 0.91 -2.26; H -0.90 -2.16 -2.73; H -2.35 1.60 2.22; H -3.20 1.79 0.02; H -3.47 -1.04 -0.71; H 2.78 0.41 2.45; H -1.61 -3.36 0.35; H 1.50 3.43 -0.33; O 3.65 -0.99 0.04; H -0.19 -3.88 -0.54; O 3.58 1.67 -0.25; C -1.65 -1.23 3.41"}}, "cell 4": {"energy_above_the_free_gas_eV": {"r²SCAN+rVV10": -0.26, "rev-vdW-DF2": -0.28, "PBE0-D3(BJ)": -0.29, "r²SCAN": -0.07}, "r²SCAN+rVV10": {"zero-point_energy_above_the_free_gas's_eV": 0.0, "gas's_wavenumbers_per_cm": ["soft", 30, 40], "nearest_contacts_Å": "Kr···H 3.00, Kr···H 3.05, Kr···O 3.45, Kr···H 3.52, Kr···H 3.54, Kr···H 3.71", "gas's_Bader_charge": 0.0, "from_its_centre_to_the_untouched_film's_nearest_atom_Å": 2.96, "film's_largest_move_Å": "H 0.06", "film's_strain_energy_eV": 0.0, "film's_bonds_changed": "none", "film's_atoms_within_4_Å_of_that_centre": "H -2.90 0.52 -0.53; H 1.28 0.27 2.76; O 2.14 -1.44 -2.29; H -1.77 2.56 1.65; H 1.66 2.98 -0.95; H 3.34 1.02 -1.27; H -3.24 -0.86 1.69; O 0.95 -3.49 -1.14; H -0.51 -3.48 1.52; H 3.08 -2.27 1.14; H -2.63 0.14 3.01"}}, "cell 5": {"energy_above_the_free_gas_eV": {"r²SCAN+rVV10": -0.3, "rev-vdW-DF2": -0.31, "PBE0-D3(BJ)": -0.32, "r²SCAN": -0.1}, "r²SCAN+rVV10": {"zero-point_energy_above_the_free_gas's_eV": 0.0, "gas's_wavenumbers_per_cm": [10, 20, 40], "nearest_contacts_Å": "Kr···H 3.11, Kr···H 3.22, Kr···H 3.68, Kr···O 3.77, Kr···O 3.82, Kr···O 3.82", "gas's_Bader_charge": 0.0, "from_its_centre_to_the_untouched_film's_nearest_atom_Å": 3.05, "film's_largest_move_Å": "H 0.08", "film's_strain_energy_eV": 0.0, "film's_bonds_changed": "none", "film's_atoms_within_4_Å_of_that_centre": "H 0.30 -1.86 -2.47; H -0.16 3.03 -1.07; H -3.65 -0.52 0.06; O 3.00 -1.98 -1.12; O -0.68 -3.18 2.01; O 1.79 -3.24 0.96; O -2.14 -3.19 -0.14; O -2.60 -1.79 -2.26; O -0.95 1.28 -3.55"}}}, "run_times": ["r²SCAN+rVV10 relaxation and vibrations of the free gas, in VASP (1 atoms): 47 s on 16 vCPUs (AMD EPYC).", "single points in r²SCAN+rVV10, then rev-vdW-DF2, then r²SCAN, then PBE0-D3(BJ), in VASP, 16 runs (1 to 129 atoms): 177 to 3,001 s each on 16 vCPUs (AMD EPYC, Intel Xeon).", "r²SCAN+rVV10 relaxation of the film alone, in VASP, 10 runs (128 atoms): 177 to 1,239 s each on 16 vCPUs (AMD EPYC, Intel Xeon).", "the search for sites and paths with the learned potential PET-MAD-S 1.6, 5 runs (129 atoms): 1,551 to 1,643 s each on 16 vCPUs (AMD EPYC, Intel Xeon).", "r²SCAN+rVV10 relaxation of the gas at a site, in VASP, 17 runs (129 atoms): 165 to 725 s each on 16 vCPUs (AMD EPYC, Intel Xeon).", "r²SCAN+rVV10 search for the saddle at a top, in VASP, 6 runs (129 atoms): 378 to 588 s each on 16 vCPUs (AMD EPYC, Intel Xeon).", "r²SCAN+rVV10 relaxations from both sides of the highest top, in VASP, 5 runs (129 atoms): 1,228 to 4,620 s each on 16 vCPUs (AMD EPYC).", "single points in r²SCAN+rVV10, in VASP, 10 runs (128 atoms): 287 to 506 s each on 16 vCPUs (AMD EPYC, Intel Xeon).", "r²SCAN+rVV10 vibrations of the gas in the held film, in VASP, 10 runs (129 atoms): 424 to 806 s each on 16 vCPUs (AMD EPYC, Intel Xeon)."]}